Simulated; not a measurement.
{"formula": "Cu3(PO4)2·H2O", "space_group": "C2/c", "property": "effective masses", "method": {"name": "r²SCAN without spin–orbit coupling or phonons, as the bare bands' conductivity masses, averaged over each edge's carriers at 300 K", "program": "The DFT code and BoltzTraP2 26.3.1"}, "notes": ["A carrier's mass is the harmonic mean over directions.", "The distance to the next band is the least at one k-point, among the states within 0.1 eV of the edge.", "The masses are averaged over magnetic domains.", "The moments are held in their order, which a real crystal may have lost at 300 K. Another order, even of nearly the same energy, can halve or double a heavy mass.", "Values are capped at 50 mₑ. A heavier mass is only rough, and the interpolation's noise can make it far too light.", "The remaining notes are on the crystal's structure and ground state.", "r²SCAN can choose the wrong magnetic order, or give one to a crystal that really has none."], "caution": "Some of these results are doubtful; see the notes after them.", "values": {"electron_mass_mₑ": 21, "electron_masses_by_direction_mₑ": {"at 2° from c": 13, "along b": 16, "at 2° from the normal to the bc plane": "over 50"}, "electron_density_of_states_mass_mₑ": 9.6, "effective_density_of_conduction_states_at_300_K_per_cm3": 7.4e+20, "distance_to_the_next_conduction_band_of_its_spin_eV": 0.06, "hole_mass_mₑ": 9.0, "hole_masses_by_direction_mₑ": {"along a": 3.5, "along b": 24, "normal to the ab plane": "over 50"}, "hole_density_of_states_mass_mₑ": 9.5, "effective_density_of_valence_states_at_300_K_per_cm3": 7.4e+20, "distance_to_the_next_valence_band_of_its_spin_eV": 0.0}, "structure": {"cell": {"a": 17.834, "b": 6.181, "c": 12.169, "beta": 104.38}, "sites": [["Cu", "8f", 0.0895, 0.1887, 0.3612], ["Cu", "8f", 0.1137, 0.4082, 0.6826], ["Cu", "8f", 0.2619, 0.4071, 0.0992], ["H", "8f", 0.0299, -0.0044, 0.136], ["H", "8f", 0.0466, 0.2357, 0.0951], ["P", "8f", 0.068, 0.3197, 0.9031], ["P", "8f", 0.2471, 0.1054, 0.6437], ["O", "8f", 0.0185, 0.261, 0.6256], ["O", "8f", 0.0213, 0.1534, 0.1468], ["O", "8f", 0.0829, 0.4929, 0.324], ["O", "8f", 0.0968, 0.3833, 0.0267], ["O", "8f", 0.1109, 0.1188, 0.8723], ["O", "8f", 0.1632, 0.1671, 0.6231], ["O", "8f", 0.2039, 0.2062, 0.3892], ["O", "8f", 0.2151, 0.4471, 0.2293], ["O", "8f", 0.2446, 0.4036, 0.9273]], "relaxed_in": "r²SCAN", "starting_structure": "a measured one from the Crystallography Open Database"}, "ground_state": {"method": "r²SCAN", "program": "dft", "energy_above_hull_meV_per_atom": 1, "magnetic_order": "antiferromagnetic"}, "notes_on_the_results": {"notes": ["Electrons: 13.0 mₑ at 2° from c, 16.0 along b and 390 at 2° from the normal to the bc plane, with a harmonic mean of 21.1. Their density-of-states mass, with all bands and valleys, is 9.56 mₑ. At the edge's own wavevector, the next band of its spin lies 0.13 eV higher. Among the states within 0.1 eV of the edge, that vertical distance falls to about 0.06 eV.", "Holes: 3.55 mₑ along a, 23.5 along b and 120 normal to the ab plane, with a harmonic mean of 9.02. Their density-of-states mass, with all bands and valleys, is 9.52 mₑ. At the edge's own wavevector, the next band of its spin lies 0.03 eV lower. Among the states within 0.1 eV of the edge, that vertical distance falls to zero.", "The gap of these bands, 1.18 eV, is well under HSE06's, 3.72, but HSE06 can overstate the gaps of such compounds, so either may be the nearer.", "The magnetic cell is twice as large as the crystal's primitive cell. That folds the bands, so the next band can be the same one, brought from another wavevector.", "The remaining notes are on the crystal's structure and ground state.", "Without a U, the gap in r²SCAN of a compound with moments on an open d shell can be several times too narrow."], "on_the_method": {"known_error": "We have no test on magnets or on bands as narrow as its electrons' and holes', whose masses depend strongly on the functional, and whose real carriers often hop as small polarons."}}, "run_times": {"this_property": ["r²SCAN single point with band energies, 13 runs (128 atoms, 36 k-points, spin-polarised): from 1.7 min (bands at 1 k-point) to 8.7 min (bands at 80 k-points) on 16 vCPUs (AMD EPYC), summing to 80 min.", "BoltzTraP2, band interpolation and Boltzmann transport (128 atoms, 54 bands, 235 irreducible k-points): 6 s on 4 vCPUs (Intel Xeon).", "Together these used 21 vCPU-hours."]}}